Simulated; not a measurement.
{"formula": "SrEuAu2Sb2", "space_group": "P-3m1", "property": "Mössbauer parameters", "of": {"nucleus": "151Eu"}, "method": {"name": "r²SCAN+rVV10", "program": "dft", "known_error": "In our tests its isomer shifts missed 26 measured ones by 1.3 mm/s on average, of a range of 14."}, "notes": ["The parameters are for atoms at rest. Velocities are for the γ ray of 21.54 keV. The coupling is eQVzz, for the ground level's tabulated quadrupole moment Q of +903 mb (Stone, IAEA, INDC(NDS)-0833, 2021).", "The isomer shift is against EuF₃, from the density at the nucleus by a straight line that is fitted to the measured shifts of 26 sites. It spreads the shifts of Eu(II) about half as widely again as they are measured. For Eu(III) it has held only in oxides and a fluoride. Beside Cl and Br, r²SCAN left that ion partly divalent, and its shift 4 mm/s too low. We haven't compared this nucleus's calculated couplings with measured ones.", "Spin–orbit coupling is left out, which can move the gradients at and beside Eu, Au and Sb. In our tests it moved some heavy elements' by next to nothing, and Bi's in Bi₂Se₃ by over half.", "The gradients are those of the magnetic state, whose order, uneven filling of the orbitals or slight distortion can give a site a gradient or an asymmetry that the structure's symmetry forbids.", "In a metal, Eu that is really trivalent or of intermediate valence can come out too nearly divalent, with a shift that is several mm/s too low.", "The remaining notes are on the crystal's structure and ground state.", "r²SCAN can make the volume of a compound of divalent Eu 5% too small."], "caution": "The crystal's structure or ground state is in some doubt; see the notes after the results.", "values": {"sites": {"Eu": {"isomer_shift_mm_per_s": -11.6, "quadrupole_coupling_mm_per_s": 1.04, "Vzz_1e21_V_per_m2": 0.83, "asymmetry": 0, "Vzz_axis": "along c"}}}, "structure": {"cell": {"a": 4.687, "c": 8.514}, "sites": [["Sr", "1a", 0, 0, 0], ["Eu", "1b", 0, 0, 0.5], ["Au", "2d", "1/3", "2/3", 0.2634], ["Sb", "2d", "1/3", "2/3", 0.7461]], "relaxed_in": "r²SCAN+rVV10", "starting_structure": "a calculated one from the Open Quantum Materials Database"}, "ground_state": {"method": "r²SCAN+rVV10", "program": "dft", "energy_above_hull_meV_per_atom": 1, "magnetic_order": "ferromagnetic", "kind_of_order_is_decided_in_this_method": false}, "notes_on_the_results": {"notes": ["No hyperfine field is given, since in our tests at Eu and Gd its contact part was 3 to 8 times the whole measured field.", "The remaining notes are on the crystal's structure and ground state.", "The magnetic order is undecided, since the lowest states are too close to rank with confidence.", "r²SCAN puts europium's filled 4f states too high, which often closes a gap, and then makes its magnetic order unreliable. In that functional the crystal's electrons nearly fill whole bands, so the real one may well be a semiconductor.", "Spin–orbit coupling takes the ground state's density of states at the Fermi level from 0.11 to 0.14 per eV per atom.", "r²SCAN+rVV10 can choose the wrong magnetic order in a metal."]}, "run_times": {"this_property": ["r²SCAN+rVV10 single point with electric field gradients, 2 runs (6 atoms, spin-polarised): 54 s (1,536 k-points) and 66 s (3,000 k-points) on 16 vCPUs."]}}